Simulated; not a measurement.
{"material": "amorphous Sb₁₆Ge₉Se₇₅", "nominal_atomic_percent": {"Ge": 9.0, "Sb": 16.0, "Se": 75.0}, "how_its_cells_were_made": "A learned potential (a NEP) cooled 6 melts of about 100 atoms (starting temperature 1200 K) at 0.7 K/ps, under 0.3 GPa, and another, PET-MAD, annealed them. VASP, in r²SCAN+rVV10 without spin, then relaxed each glass's atoms and volume at 0 K. The melts were cooled under a load, which was chosen to bring six trial glasses near their measured densities. So fast a quench leaves more disorder than a real glass has, and the composition may really crystallise or unmix.", "cell": "Number 5 of 6. One cell's values scatter about the glass's.", "atoms_in_the_cell": {"Ge": 9, "Sb": 16, "Se": 75}, "structure": {"method": "A learned potential's quench, last relaxed in r²SCAN+rVV10 by our DFT code.", "cubic_cell_side_angstrom": 14.505, "positions_angstrom": {"Ge": [[14.37, 10.06, 12.96], [1.57, 7.8, 4.08], [4.74, 13.64, 14.44], [8.0, 3.08, 11.33], [8.09, 7.81, 2.87], [13.54, 7.97, 6.0], [6.27, 10.51, 4.09], [8.67, 14.28, 9.66], [14.47, 12.42, 1.48]], "Sb": [[0.4, 4.31, 9.65], [4.79, 3.8, 8.06], [8.06, 0.28, 14.4], [2.01, 4.5, 5.27], [14.03, 11.4, 5.05], [3.38, 2.27, 14.46], [2.96, 11.05, 4.74], [11.13, 8.21, 12.65], [2.88, 0.8, 6.31], [13.06, 11.62, 8.77], [8.18, 6.82, 10.28], [6.96, 12.26, 7.18], [0.93, 6.26, 13.11], [14.01, 1.96, 12.53], [13.85, 0.9, 4.14], [11.19, 12.94, 2.22]], "Se": [[4.94, 8.04, 9.53], [6.42, 13.99, 9.11], [10.88, 2.04, 14.18], [6.95, 6.3, 4.29], [1.3, 14.16, 10.05], [10.28, 1.52, 3.41], [3.23, 1.77, 8.66], [5.22, 0.95, 1.42], [8.26, 4.63, 13.13], [1.85, 2.46, 2.05], [4.32, 11.49, 0.87], [12.4, 6.62, 7.58], [9.92, 12.88, 14.02], [8.07, 3.53, 6.26], [8.07, 7.49, 7.79], [13.83, 7.01, 3.84], [4.84, 9.35, 5.55], [3.89, 10.44, 13.26], [4.84, 4.46, 10.61], [3.96, 2.78, 4.95], [12.13, 10.6, 12.44], [1.37, 13.19, 3.22], [4.67, 4.62, 14.43], [14.33, 3.13, 1.1], [13.48, 4.56, 7.39], [11.04, 7.76, 1.49], [8.88, 9.19, 13.64], [8.4, 10.91, 4.93], [0.48, 12.44, 7.26], [2.11, 9.63, 2.68], [5.77, 6.94, 7.62], [10.43, 8.11, 10.16], [8.8, 4.76, 4.4], [1.2, 9.61, 11.01], [5.73, 2.37, 11.27], [0.42, 1.61, 6.43], [13.59, 2.12, 9.97], [9.17, 11.26, 8.08], [12.28, 13.38, 4.92], [13.49, 5.83, 11.38], [8.65, 14.35, 6.0], [1.72, 3.37, 12.51], [10.04, 3.05, 1.63], [13.08, 14.31, 1.04], [8.97, 4.35, 9.62], [6.42, 13.57, 12.79], [10.13, 8.87, 3.49], [6.45, 9.32, 2.01], [9.37, 1.09, 11.51], [8.46, 11.44, 0.82], [12.79, 10.82, 2.04], [14.28, 8.27, 14.47], [9.5, 12.13, 10.26], [12.12, 3.73, 12.98], [5.4, 10.37, 9.25], [3.17, 12.85, 10.48], [13.91, 12.97, 10.84], [11.82, 2.47, 4.92], [4.93, 12.47, 3.72], [3.44, 11.46, 8.49], [5.48, 8.78, 12.89], [14.02, 9.22, 9.46], [14.46, 5.44, 0.92], [3.22, 6.17, 3.68], [9.87, 0.7, 7.78], [7.38, 9.83, 11.92], [6.84, 4.01, 0.42], [2.81, 0.0, 13.33], [12.13, 9.86, 6.18], [9.15, 6.33, 1.34], [1.34, 8.46, 6.4], [6.95, 1.6, 5.57], [7.7, 13.4, 2.11], [2.89, 5.5, 7.54], [1.01, 11.91, 13.91]]}}, "density": {"method": "The volume that VASP's r²SCAN+rVV10 gave after the learned potential's quench.", "known_error": "It was about 4% under the measured density in 32 chalcogenide glasses and films.", "g_per_cm3": 4.64}, "thermal_conductivity": {"method": "Calculated by the harmonic theory of Allen and Feldman, in r²SCAN+rVV10 without spin, by our plane-wave PAW DFT code. That relaxed the cell's atoms again at its volume, to 0.003 eV/Å, and found its force constants by perturbation theory, at 300 eV and Γ. They were interpolated to 4×4×4 wavevectors. The long-ranged forces of the Born charges are left out in this cell, where the filled and empty levels at that k-point, which may be a defect's, lie within 0.5 eV, and the levels there are smeared by 0.05 eV. A mode's diffusivity sums its couplings to the others by the heat flux, and we gave that sum's delta function a Gaussian's standard deviation of 0.35 meV, which is four spacings of the lower half of the modes. The modes have Bose–Einstein statistics, and the structure is frozen at every temperature. Anharmonicity, the long free paths of sound waves, any electrons' heat and a film's interfaces are left out.", "known_error": "It usually reads low, and it failed its check on changes. For about 35 chalcogenide glasses and films at room temperature, it gave a median of about 0.75 of the measured value, and 0.6 to 1.15 for eight in ten. Most bulk selenides read about 0.7, as did Ge₂Sb₂Te₅, the best-measured film, while one laboratory's films and two Te-rich glasses mostly read high. It followed the changes among bulk Ge–Ga–Se glasses, but among like tellurides it did worse than assuming none. Other temperatures are unchecked, and many such glasses soften or crystallise below 600 K.", "at_300_k_w_per_m_k": 0.134, "along_x_y_and_z_at_300_k_w_per_m_k": [0.124, 0.146, 0.131], "by_temperature_w_per_m_k": {"100 K": 0.123, "150 K": 0.129, "200 K": 0.132, "250 K": 0.133, "300 K": 0.134, "400 K": 0.134, "500 K": 0.135, "600 K": 0.135}}, "run_times": ["r²SCAN+rVV10 relaxation, perturbation theory and Allen–Feldman sums in our DFT code (100 atoms): 1,039 s on 16 vCPUs (AMD EPYC)."]}